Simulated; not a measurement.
{"formula": "Nb3CoB7", "space_group": "Cmcm", "property": "electric field gradients and quadrupole couplings", "method": {"name": "r²SCAN", "program": "dft", "known_error": "In our tests on 74 crystals, 83 quadrupole couplings of various elements lay typically 10% from the measured ones, and within 25% four times in five, though small ones can be far off."}, "notes": ["The gradients are for atoms at rest. Vzz is the tensor's principal value of largest size. A coupling is the size of eQVzz/h, for the isotope's tabulated quadrupole moment Q (Stone, IAEA, INDC(NDS)-0833, 2021). A site's number counts its element's sites in the structure's order.", "The remaining notes are on the crystal's structure and ground state.", "r²SCAN puts the magnetic metals Cr, Fe and Co too low in energy beside many of their compounds, so one that has been made can seem unstable, most of all where that element is among its competing phases."], "caution": "Some of these results are doubtful; see the notes after them.", "structure": {"cell": {"a": 3.165, "b": 14.377, "c": 8.751}, "sites": [["Nb", "4c", 0, 0.2471, 0.25], ["Nb", "8f", 0, 0.1067, 0.5544], ["Co", "4c", 0, 0.0491, 0.25], ["B", "4c", 0, 0.4328, 0.25], ["B", "8f", 0, 0.2727, 0.5325], ["B", "8f", 0, 0.3676, 0.651], ["B", "8f", 0, 0.4853, 0.5939]], "relaxed_in": "r²SCAN", "starting_structure": "a calculated one from the Alexandria database"}, "values": {"sites": {"Nb1": {"Vzz_1e21_V_per_m2": -1.42, "asymmetry": 0.91, "isotope": "93Nb", "quadrupole_coupling_size_MHz": 11.0, "highest_NQR_line_MHz": 1.71}, "Nb2": {"Vzz_1e21_V_per_m2": -1.62, "asymmetry": 0.19, "isotope": "93Nb", "quadrupole_coupling_size_MHz": 12.5, "highest_NQR_line_MHz": 2.08}, "Co": {"Vzz_1e21_V_per_m2": 2.24, "asymmetry": 0.06, "isotope": "59Co", "quadrupole_coupling_size_MHz": 22.8, "highest_NQR_line_MHz": 4.88}, "B1": {"Vzz_1e21_V_per_m2": -0.5, "asymmetry": 0.59, "Vzz_axis": "along c", "isotope": "11B", "quadrupole_coupling_size_MHz": 0.487, "highest_NQR_line_MHz": 0.257}, "B2": {"Vzz_1e21_V_per_m2": -0.41, "asymmetry": 0.43, "Vzz_axis": "towards a neighbouring B", "isotope": "11B", "quadrupole_coupling_size_MHz": 0.399, "highest_NQR_line_MHz": 0.206}, "B3": {"Vzz_1e21_V_per_m2": 0.46, "asymmetry": 0.37, "Vzz_axis": "along a", "isotope": "11B", "quadrupole_coupling_size_MHz": 0.449, "highest_NQR_line_MHz": 0.23}, "B4": {"Vzz_1e21_V_per_m2": -0.27, "asymmetry": 0.6, "Vzz_axis": "at 19° to its shortest bond (to B)", "isotope": "11B", "quadrupole_coupling_size_MHz": 0.262, "highest_NQR_line_MHz": 0.139}}}, "ground_state": {"method": "r²SCAN", "program": "dft", "energy_above_hull_meV_per_atom": 41, "magnetic_order": "none"}, "notes_on_the_results": {"notes": ["By Löwdin's projections, B1's p orbital along the axis of Vzz holds 0.87 electrons, and the two across it 0.88 each on average; B2's p orbital along the axis of Vzz holds 0.87 electrons, and the two across it 0.87 each on average; B3's p orbital along the axis of Vzz holds 0.89 electrons, and the two across it 0.87 each on average. These counts move charge from anions to cations, so they compare only between sites with like neighbours, and to about 0.03 electron. In our tests an imbalance of under 0.2 electron followed the gradient poorly.", "At Nb1, Nb2 and Co, a coarser mesh of k-points may change the gradient by up to a quarter, or by 0.04 × 10²¹ V/m² where it is small.", "Where the asymmetry is near 1, Vzz's sign and axis say little."]}, "run_times": {"this_property": ["r²SCAN single point with electric field gradients, 2 runs (22 atoms): 10 s (540 k-points) and 17 s (1,120 k-points) on 16 vCPUs (AMD EPYC).", "r²SCAN single point (22 atoms, 540 k-points): 24 s on 16 vCPUs (Intel Xeon).", "Together these used 14 vCPU-minutes."]}}